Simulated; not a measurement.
{"formula": "Y3Co3Zn", "space_group": "Cmcm", "property": "orbital make-up of the electronic states", "method": {"name": "r²SCAN, with Löwdin's projections of the states", "program": "our DFT code", "known_error": "In our tests on 61 crystals, our DFT code and VASP agreed within 0.05 eV on a centre and 1 point on a share nine times in ten, but another choice of orbitals often changes a share by 10 to 60% of itself, and typically moves a centre by 0.1 eV, or by 0.3 for an early metal's d and 0.7 for a metal's p."}, "notes": ["Our DFT code projects the states on free atoms' orbitals, made orthogonal by Löwdin's method, and our own script averages over energy, so counts and shares are approximate.", "A shell's centre is the mean energy of the middle 80% of its filled states, over all its element's atoms, and its marks are the means around their 10% and 90% points. Its count includes its share of the bonds, so a formally empty shell has one too.", "In our tests against measurement (in arXiv:1505.05245 and arXiv:2007.11150), r²SCAN put the d states of Zn and Cd 1.6 to 3.2 eV too high.", "Energies are from the Fermi level, and states are counted down to −12 eV, or −17 for Y 4d and Zn 3d. A shell may have gaps between its marks, so its centre is a mean and needn't be a level. Weight in a distant band can pull a mark far out, and the centre too.", "Densities of states are of both spins, and are converged to about 5%, except beside narrow peaks and in dips. Those at the Fermi level are averaged over about 0.1 eV, so beside a steep edge they take in its tail.", "The rest of the states lies in shells that aren't named, such as most elements' outer s, or in no orbital, as between the atoms. Most metals' empty p shells aren't projected on, so their neighbours' counts and shares take in part of that weight.", "The d shell of Y is wide enough to take in part of the neighbours' states, so its weight in the filled states and at the Fermi level can be too high.", "The remaining notes are on the crystal's structure and ground state.", "r²SCAN puts the magnetic metals Cr, Fe and Co too low in energy beside many of their compounds, so one that has been made can seem unstable, most of all where that element is among its competing phases.", "r²SCAN can give a metal moments that are too large, or that the real one lacks, and can choose the wrong order."], "structure": {"cell": {"a": 4.338, "b": 9.97, "c": 12.381}, "sites": [["Y", "4c", 0, -0.0128, 0.25], ["Y", "8f", 0, 0.2773, 0.1058], ["Co", "4c", 0, 0.6772, 0.25], ["Co", "8f", 0, 0.4317, 0.5861], ["Zn", "4a", 0, 0, 0]], "relaxed_in": "r²SCAN", "starting_structure": "a calculated one from the Alexandria database"}, "values": {"filled_shells": {"Y 4d": {"electrons_per_atom": 2.2, "centre_eV": -2.01, "lower_mark_eV": -4.3, "upper_mark_eV": -0.5}, "Co 3d": {"electrons_per_atom": 7.9, "centre_eV": -2.16, "lower_mark_eV": -3.5, "upper_mark_eV": -0.9}, "Zn 3d": {"electrons_per_atom": 9.9, "centre_eV": -7.36, "lower_mark_eV": -7.5, "upper_mark_eV": -7.3}}, "states_at_the_fermi_level_per_eV_per_atom": 0.56, "mean_states_per_eV_per_atom_in_ranges_from_the_fermi_level": {"−1.5 to 0 eV": 0.94, "−0.3 to 0 eV": 0.49, "0 to 0.3 eV": 0.65, "0 to 1.5 eV": 1.06}, "shares_at_the_fermi_level_percent": {"Y 4d": 43, "Co 3d": 34, "the rest": 23}, "states_at_the_fermi_level_per_eV_per_atom_of_its_element": {"Y 4d": 0.56, "Co 3d": 0.44, "Zn 3d": 0.011}}, "ground_state": {"method": "r²SCAN", "program": "our DFT code", "energy_above_hull_meV_per_atom": 37, "magnetic_order": "antiferromagnetic"}, "notes_on_the_results": {"notes": ["Within 1.5 eV of the Fermi level the density of states, per eV and atom and averaged over about 0.1 eV, is highest (1.57) at −0.95 eV. Within 1.5 eV of the Fermi level it is lowest (0.37) at −0.30 eV."]}, "run_times": {"this_property": ["Our DFT code, r²SCAN single point with density of states (28 atoms, 96 k-points, 630-point k-mesh for the density of states, spin-polarised): 8.7 min on 16 vCPUs (AMD EPYC)."]}}